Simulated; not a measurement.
{"material": "amorphous Al₇₃Zr₂₇ oxide", "nominal_atomic_percent": {"Al": 27.7, "O": 62.05, "Zr": 10.25}, "how_its_cells_were_made": "The learned potential PET-MAD-S 1.6 cooled 6 melts of about 101 atoms (starting temperature 3400 to 3800 K) at 74 to 84 K/ps, with its pressure corrected to DFT's, to 45% of their starting temperature, and then to 300 K in a few ps. VASP, in r²SCAN+rVV10 without spin, then relaxed each glass's atoms and volume at 0 K. Springs kept the hot anions from pairing. So fast a quench leaves more disorder than a real glass has, and the composition may really crystallise or unmix.", "cell": "Number 6 of 6. One cell's values scatter about the glass's.", "atoms_in_the_cell": {"Al": 28, "O": 62, "Zr": 10}, "structure": {"method": "A learned potential's quench, last relaxed in r²SCAN+rVV10 by our DFT code.", "cubic_cell_side_angstrom": 10.299, "positions_angstrom": {"Al": [[1.31, 2.14, 2.02], [8.25, 7.36, 6.97], [6.96, 1.53, 7.85], [5.75, 9.38, 7.86], [1.51, 10.04, 3.94], [6.39, 8.23, 4.83], [7.53, 5.34, 4.9], [9.92, 1.71, 4.65], [0.75, 7.19, 2.71], [1.03, 4.96, 0.91], [8.05, 9.25, 9.61], [5.87, 1.99, 2.22], [6.71, 3.55, 9.99], [10.28, 7.86, 10.1], [9.06, 5.52, 9.18], [6.25, 6.19, 2.31], [0.75, 7.41, 5.66], [9.71, 2.67, 9.59], [3.58, 4.28, 2.6], [3.8, 8.34, 6.07], [9.73, 4.45, 6.74], [2.96, 6.79, 0.09], [4.42, 0.16, 4.51], [7.3, 1.12, 4.93], [4.39, 1.32, 9.84], [1.57, 0.94, 9.45], [3.06, 9.84, 1.69], [2.41, 8.62, 8.17]], "O": [[5.39, 9.52, 5.79], [3.61, 1.44, 5.48], [3.01, 4.17, 4.29], [4.09, 8.76, 7.79], [0.95, 0.64, 5.5], [2.85, 2.16, 8.82], [4.92, 3.02, 10.19], [0.06, 5.39, 2.75], [7.44, 5.23, 3.09], [3.87, 8.16, 1.05], [9.92, 8.01, 1.57], [2.17, 3.68, 1.74], [6.44, 2.04, 6.24], [7.85, 2.4, 9.13], [6.56, 7.77, 7.38], [7.76, 10.18, 7.99], [6.22, 8.9, 9.57], [7.69, 7.05, 5.26], [10.17, 0.33, 3.3], [9.85, 3.72, 0.82], [2.98, 0.26, 0.07], [4.45, 9.51, 2.92], [1.89, 6.67, 4.2], [8.48, 7.48, 9.17], [1.89, 8.78, 2.6], [6.42, 7.82, 3.03], [0.04, 6.09, 10.2], [6.02, 4.68, 5.36], [4.86, 3.2, 2.94], [9.85, 9.52, 9.41], [4.28, 6.36, 9.24], [1.77, 7.92, 9.62], [0.61, 1.58, 0.48], [5.4, 0.84, 8.43], [8.27, 2.08, 3.74], [2.07, 6.4, 1.65], [4.52, 5.78, 2.45], [2.36, 5.03, 9.88], [5.31, 0.75, 1.05], [8.83, 1.14, 5.99], [0.36, 2.84, 3.4], [3.53, 3.64, 6.84], [4.7, 7.31, 4.92], [5.87, 4.52, 8.52], [8.45, 5.67, 7.43], [1.75, 10.22, 7.91], [0.52, 5.72, 6.11], [7.57, 9.65, 4.44], [9.78, 8.27, 6.74], [10.23, 8.09, 4.15], [8.96, 4.33, 5.06], [9.91, 4.07, 8.48], [2.38, 0.92, 2.74], [6.3, 6.94, 0.77], [0.23, 1.65, 8.32], [2.96, 9.32, 4.81], [0.68, 3.16, 6.0], [2.17, 7.75, 6.67], [7.84, 9.61, 1.14], [7.64, 5.06, 10.1], [7.15, 2.95, 1.42], [5.78, 1.23, 3.9]], "Zr": [[4.83, 3.21, 5.17], [2.19, 1.98, 6.79], [3.53, 7.49, 3.22], [3.85, 4.23, 8.79], [1.08, 4.65, 4.44], [5.85, 8.96, 1.3], [9.88, 10.27, 7.31], [8.89, 9.2, 2.92], [6.31, 6.49, 9.1], [8.76, 3.73, 2.58]]}}, "density": {"method": "The volume that VASP's r²SCAN+rVV10 gave after the learned potential's quench.", "known_error": "It was 4% from the measured density (root mean square) in 45 oxide glasses and dense films.", "g_per_cm3": 4.04}, "thermal_conductivity": {"method": "Calculated by the harmonic theory of Allen and Feldman, in r²SCAN+rVV10 without spin, by our plane-wave PAW DFT code. That relaxed the cell's atoms again at its volume, to 0.003 eV/Å, and found its force constants by perturbation theory, at 500 eV and Γ. They were interpolated to 4×4×4 wavevectors, with the long-ranged forces of the Born charges. A mode's diffusivity sums its couplings to the others by the heat flux, and we gave that sum's delta function a Gaussian's standard deviation of 1.5 meV, which is four spacings of the lower half of the modes. The modes have Bose–Einstein statistics, and the structure is frozen at every temperature. Anharmonicity, the long free paths of sound waves, any electrons' heat and a film's interfaces are left out.", "known_error": "It usually reads low, and it failed its check on films. For about 55 bulk oxide glasses at room temperature, it gave a median 0.8 of the measured value, and 0.65 to 1.1 for eight in ten. About a quarter of those were measured as diffusivities, which we multiplied by our own heat capacities. For 19 oxide and nitride films the median was 0.8 too, but that range was 0.5 to 1.6, and it predicted the changes between one laboratory's films no better than assuming none. In–Zn and In–Ga–Zn oxides read 0.45 to 0.75, and no oxide of Hf or Zr could be checked. Other temperatures are nearly unchecked, and the cold values can be much lower still, as Si₃N₄'s was at 100 K.", "at_300_k_w_per_m_k": 1.25, "along_x_y_and_z_at_300_k_w_per_m_k": [1.32, 1.2, 1.24], "by_temperature_w_per_m_k": {"100 K": 0.478, "150 K": 0.754, "200 K": 0.972, "250 K": 1.13, "300 K": 1.25, "400 K": 1.41, "500 K": 1.49, "600 K": 1.54}}, "dielectric_response": {"method": "Perturbation theory in r²SCAN+rVV10 by our DFT code, on a shifted 2×2×2 mesh, with the ions' part from the harmonic modes at Γ. One soft mode can dominate that part in a cell.", "known_error": "These weren't themselves checked against measurements. In 356 oxide cells both constants were a median 2% above those of a method in VASP, whose static constant erred by about 25% against measured oxides. That one was 1.6 to 1.8 times too high for five of nine films with much La or Zr, and only 0.4 to 0.6 of the four highest measured constants, those of Nb₂O₅, SrTa₂O₆, LaLuO₃ and a bismuth borate.", "electronic_dielectric_constant": 3.42, "static_dielectric_constant": 13.1, "mean_born_charges_e": {"Al": 2.93, "O": -2.07, "Zr": 4.62}}, "run_times": ["r²SCAN+rVV10 relaxation, perturbation theory with a field and Allen–Feldman sums in our DFT code (100 atoms): 397 s on 16 vCPUs (AMD EPYC)."]}